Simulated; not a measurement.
{"formula": "GdCo2B2", "space_group": "I4/mmm", "property": "orbital make-up of the electronic states", "method": {"name": "r²SCAN, with Löwdin's projections of the states", "program": "our DFT code", "known_error": "In our tests on 61 crystals, our DFT code and VASP agreed within 0.05 eV on a centre and 1 point on a share nine times in ten, but another choice of orbitals often changes a share by 10 to 60% of itself, and typically moves a centre by 0.1 eV, or by 0.3 for an early metal's d and 0.7 for a metal's p."}, "notes": ["Our DFT code projects the states on free atoms' orbitals, made orthogonal by Löwdin's method, and our own script averages over energy, so counts and shares are approximate.", "A shell's centre is the mean energy of the middle 80% of its filled states, over all its element's atoms, and its marks are the means around their 10% and 90% points. Its count includes its share of the bonds, so a formally empty shell has one too.", "r²SCAN puts Gd's filled 4f states about 3 eV too high, and its empty ones too low.", "Energies are from the Fermi level, and states are counted down to −12 eV, or −17 for Gd 5d and B 2p. A shell may have gaps between its marks, so its centre is a mean and needn't be a level. Weight in a distant band can pull a mark far out, and the centre too.", "Densities of states are of both spins, and are converged to about 5%, except beside narrow peaks and in dips. Those at the Fermi level are averaged over about 0.1 eV, so beside a steep edge they take in its tail.", "The rest of the states lies in shells that aren't named, such as most elements' outer s, or in no orbital, as between the atoms. Most metals' empty p shells aren't projected on, so their neighbours' counts and shares take in part of that weight.", "The d shell of Gd is wide enough to take in part of the neighbours' states, so its weight in the filled states and at the Fermi level can be too high.", "These states are calculated without spin–orbit coupling, which would split Gd 4f.", "The remaining notes are on the crystal's structure and ground state.", "r²SCAN can choose the wrong magnetic order in a metal."], "caution": "The crystal's structure or ground state is in some doubt; see the notes after the results.", "values": {"filled_shells": {"Gd 5d": {"electrons_per_atom": 2.1, "centre_eV": -3.18, "lower_mark_eV": -8.0, "upper_mark_eV": -0.5}, "Gd 4f": {"electrons_per_atom": 7.1, "centre_eV": -4.9, "lower_mark_eV": -5.0, "upper_mark_eV": -4.7}, "Co 3d": {"electrons_per_atom": 7.8, "centre_eV": -2.39, "lower_mark_eV": -4.7, "upper_mark_eV": -0.9}, "B 2p": {"electrons_per_atom": 2.5, "centre_eV": -3.47, "lower_mark_eV": -5.7, "upper_mark_eV": -1.5}}, "states_at_the_fermi_level_per_eV_per_atom": 0.33, "mean_states_per_eV_per_atom_in_ranges_from_the_fermi_level": {"−1.5 to 0 eV": 0.78, "−0.3 to 0 eV": 0.43, "0 to 0.3 eV": 0.29, "0 to 1.5 eV": 0.54}, "shares_at_the_fermi_level_percent": {"Co 3d": 47, "Gd 5d": 27, "B 2p": 18, "Gd 4f": 2, "the rest": 7}, "states_at_the_fermi_level_per_eV_per_atom_of_its_element": {"Gd 5d": 0.45, "Gd 4f": 0.034, "Co 3d": 0.39, "B 2p": 0.15}}, "structure": {"cell": {"a": 3.54, "c": 9.572}, "sites": [["Gd", "2a", 0, 0, 0], ["Co", "4d", 0, 0.5, 0.25], ["B", "4e", 0, 0, 0.3421]], "relaxed_in": "r²SCAN", "starting_structure": "a calculated one from the Materials Project"}, "ground_state": {"method": "r²SCAN", "program": "our DFT code", "energy_above_hull_meV_per_atom": 0, "magnetic_order": "ferromagnetic", "kind_of_order_is_decided_in_this_method": false}, "notes_on_the_results": {"notes": ["Within 1.5 eV of the Fermi level the density of states, per eV and atom and averaged over about 0.1 eV, is highest (1.49) at −1.00 eV. It stays above half of that from −1.88 to −0.78 eV. Within 1.5 eV of the Fermi level it is lowest (0.28) at +0.25 eV.", "The remaining notes are on the crystal's structure and ground state.", "Learned potentials relaxed some other structures of this formula and put them higher, and DFT didn't calculate them, so one may still be lower.", "The magnetic order is undecided, since the lowest states are too close to rank with confidence."]}, "run_times": {"this_property": ["Our DFT code, r²SCAN single point with density of states (5 atoms, 11×11×11 k-mesh, 20×20×20 k-mesh for the density of states, spin-polarised): 22 s on 16 vCPUs (AMD EPYC)."]}}